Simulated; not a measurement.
{"formula": "Ba4Bi2S", "space_group": "I4/mmm", "property": "electric field gradients and quadrupole couplings", "method": {"name": "r²SCAN+rVV10", "program": "dft", "known_error": "In our tests on 74 crystals, 83 quadrupole couplings of various elements lay typically 10% from the measured ones, and within 25% four times in five, though small ones can be far off."}, "notes": ["The gradients are for atoms at rest. Vzz is the tensor's principal value of largest size. A coupling is the size of eQVzz/h, for the isotope's tabulated quadrupole moment Q (Stone, IAEA, INDC(NDS)-0833, 2021, and for Bi arXiv:2503.19488). A site's number counts its element's sites in the structure's order. The gradients are calculated with harder PAW data than usual, which can change the gradients at elements other than Bi by about a tenth.", "Spin–orbit coupling is left out, which can move the gradients at and beside Bi. In our tests it moved some heavy elements' by next to nothing, and Bi's in Bi₂Se₃ by over half.", "The remaining notes are on the crystal's structure and ground state.", "The ground state's two gaps alone don't show whether spin–orbit coupling has inverted the bands.", "Without spin–orbit coupling, the gap in r²SCAN+rVV10 of a compound of Pb, Bi or Po can be far wider than the real one, as it is in PbTe and Bi₂Te₃.", "With spin–orbit coupling a gap in r²SCAN+rVV10 is usually too narrow, unless the bands are inverted, so it needn't be nearer the real one than the gap without."], "values": {"sites": {"Ba1": {"Vzz_1e21_V_per_m2": -19.6, "asymmetry": 0.17, "isotope": "137Ba", "quadrupole_coupling_size_MHz": 112, "highest_NQR_line_MHz": 56.1}, "Ba2": {"Vzz_1e21_V_per_m2": -11.5, "asymmetry": 0.0, "isotope": "137Ba", "quadrupole_coupling_size_MHz": 65.7, "highest_NQR_line_MHz": 32.9}, "Bi": {"Vzz_1e21_V_per_m2": -32.2, "asymmetry": 0.0, "Vzz_axis": "along c (towards a neighbouring Ba)", "isotope": "209Bi", "quadrupole_coupling_size_MHz": 328, "highest_NQR_line_MHz": 54.7}, "S": {"Vzz_1e21_V_per_m2": 4.98, "asymmetry": 0.0, "isotope": "33S", "quadrupole_coupling_size_MHz": 8.36, "highest_NQR_line_MHz": 4.18}}}, "structure": {"cell": {"a": 5.806, "c": 18.372}, "sites": [["Ba", "4c", 0, 0.5, 0], ["Ba", "4e", 0, 0, 0.1773], ["Bi", "4e", 0, 0, 0.3672], ["S", "2a", 0, 0, 0]], "relaxed_in": "r²SCAN+rVV10", "starting_structure": "a calculated one from the Open Quantum Materials Database"}, "ground_state": {"method": "r²SCAN+rVV10", "program": "dft", "energy_above_hull_meV_per_atom": 96, "magnetic_order": "none"}, "notes_on_the_results": {"notes": ["By Löwdin's projections, Bi's p orbital along the axis of Vzz holds 1.39 electrons, and the two across it 1.32 each on average. These counts move charge from anions to cations, so they compare only between sites with like neighbours, and to about 0.03 electron. In our tests an imbalance of under 0.2 electron followed the gradient poorly."]}, "run_times": {"this_property": ["r²SCAN+rVV10 single point with electric field gradients (7 atoms, 147 k-points, 800 eV cutoff): 40 s on 4 vCPUs (AMD EPYC).", "r²SCAN+rVV10 single point (7 atoms, 147 k-points): 20 s on 4 vCPUs (AMD EPYC).", "Together these used 4.0 vCPU-minutes."]}}